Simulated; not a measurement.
{"material": "amorphous Zn₅₆In₄₄ oxide", "nominal_atomic_percent": {"In": 19.82, "O": 54.95, "Zn": 25.23}, "how_its_cells_were_made": "The learned potential PET-MAD-S 1.6 cooled 6 melts of about 101 atoms (starting temperature 2900 to 3400 K) at 63 to 75 K/ps, with its pressure corrected to DFT's, to 45% of their starting temperature, and then to 300 K in a few ps. VASP, in r²SCAN+rVV10 without spin, then relaxed each glass's atoms and volume at 0 K. Springs kept the hot anions from pairing. So fast a quench leaves more disorder than a real glass has, and the composition may really crystallise or unmix.", "cell": "Number 3 of 6. One cell's values scatter about the glass's.", "atoms_in_the_cell": {"In": 20, "O": 55, "Zn": 25}, "structure": {"method": "A learned potential's quench, last relaxed in r²SCAN+rVV10 by our DFT code.", "cubic_cell_side_angstrom": 10.889, "positions_angstrom": {"In": [[6.53, 1.08, 8.84], [3.28, 8.33, 0.45], [3.59, 3.66, 4.7], [8.85, 0.57, 3.0], [4.3, 5.48, 10.11], [9.32, 2.12, 8.46], [0.62, 7.53, 9.42], [6.3, 2.73, 3.37], [8.8, 10.73, 10.55], [7.15, 3.66, 0.15], [0.58, 9.11, 3.32], [9.5, 3.89, 2.27], [6.4, 8.41, 9.96], [3.65, 2.79, 0.91], [8.54, 8.27, 4.16], [1.38, 1.99, 2.96], [1.1, 10.53, 8.48], [8.88, 7.27, 1.16], [5.52, 6.39, 5.14], [5.75, 9.01, 3.16]], "O": [[4.53, 7.88, 6.45], [1.65, 10.74, 2.62], [10.7, 3.81, 9.38], [10.66, 6.57, 0.12], [9.87, 6.27, 8.32], [6.63, 10.5, 10.38], [9.76, 9.95, 4.17], [1.92, 7.04, 7.83], [0.54, 4.46, 1.7], [5.53, 0.14, 7.04], [4.58, 1.62, 9.43], [2.78, 10.01, 7.31], [8.51, 8.53, 10.44], [2.73, 3.82, 10.17], [3.44, 5.7, 5.09], [7.44, 4.86, 9.37], [7.2, 8.24, 7.99], [2.27, 1.65, 4.93], [4.37, 9.02, 9.46], [10.77, 8.94, 7.93], [1.98, 7.79, 2.2], [0.63, 5.5, 5.98], [8.99, 4.51, 4.16], [8.49, 5.17, 0.93], [10.34, 2.77, 6.74], [7.32, 7.49, 2.5], [5.22, 4.24, 0.71], [7.32, 2.58, 7.52], [7.83, 1.69, 4.58], [1.78, 1.69, 0.76], [6.97, 5.57, 6.33], [5.32, 7.03, 0.28], [2.49, 6.54, 10.52], [1.54, 9.38, 10.33], [1.61, 8.23, 4.93], [2.86, 3.42, 2.79], [1.94, 1.55, 8.3], [9.45, 7.42, 5.81], [2.75, 3.61, 6.73], [10.28, 2.15, 3.34], [8.42, 0.1, 8.28], [7.8, 2.59, 1.92], [5.12, 2.28, 5.1], [4.69, 7.23, 3.3], [9.93, 10.56, 1.37], [6.69, 8.45, 5.0], [10.18, 7.31, 2.95], [5.66, 4.69, 3.59], [4.25, 10.16, 4.37], [4.47, 9.67, 1.5], [4.64, 4.77, 8.25], [8.04, 1.96, 10.17], [10.62, 0.77, 9.69], [7.08, 10.49, 2.52], [4.86, 1.53, 2.08]], "Zn": [[0.88, 10.8, 0.69], [8.25, 6.63, 7.23], [6.03, 9.15, 6.67], [3.49, 8.09, 8.05], [10.09, 5.85, 4.77], [2.51, 5.52, 6.8], [9.27, 5.28, 9.89], [2.83, 7.0, 3.79], [5.76, 6.01, 2.09], [10.76, 4.68, 7.52], [9.31, 2.86, 5.11], [0.47, 7.59, 6.43], [1.17, 4.85, 10.76], [8.89, 9.15, 8.01], [3.96, 0.76, 5.57], [3.2, 9.06, 5.58], [3.59, 3.04, 8.41], [3.99, 10.85, 8.6], [3.56, 0.03, 2.71], [6.67, 1.47, 6.05], [5.87, 0.22, 1.1], [6.49, 4.38, 7.75], [1.36, 2.26, 6.53], [1.11, 2.34, 9.92], [0.77, 6.34, 1.91]]}}, "density": {"method": "The volume that VASP's r²SCAN+rVV10 gave after the learned potential's quench.", "known_error": "It was 4% from the measured density (root mean square) in 45 oxide glasses and dense films.", "g_per_cm3": 6.19}, "thermal_conductivity": {"method": "Calculated by the harmonic theory of Allen and Feldman, in r²SCAN+rVV10 without spin, by our plane-wave PAW DFT code. That relaxed the cell's atoms again at its volume, to 0.003 eV/Å, and found its force constants by perturbation theory, at 500 eV and Γ. They were interpolated to 4×4×4 wavevectors, with the long-ranged forces of the Born charges. A mode's diffusivity sums its couplings to the others by the heat flux, and we gave that sum's delta function a Gaussian's standard deviation of 0.93 meV, which is four spacings of the lower half of the modes. The modes have Bose–Einstein statistics, and the structure is frozen at every temperature. Anharmonicity, the long free paths of sound waves, any electrons' heat and a film's interfaces are left out.", "known_error": "It usually reads low, and it failed its check on films. For about 55 bulk oxide glasses at room temperature, it gave a median 0.8 of the measured value, and 0.65 to 1.1 for eight in ten. About a quarter of those were measured as diffusivities, which we multiplied by our own heat capacities. For 19 oxide and nitride films the median was 0.8 too, but that range was 0.5 to 1.6, and it predicted the changes between one laboratory's films no better than assuming none. In–Zn and In–Ga–Zn oxides read 0.45 to 0.75, and no oxide of Hf or Zr could be checked. Other temperatures are nearly unchecked, and the cold values can be much lower still, as Si₃N₄'s was at 100 K.", "cautions": ["Some of these results are doubtful; see the notes after them."], "at_300_k_w_per_m_k": 0.775, "along_x_y_and_z_at_300_k_w_per_m_k": [0.845, 0.733, 0.746], "by_temperature_w_per_m_k": {"100 K": 0.455, "150 K": 0.586, "200 K": 0.675, "250 K": 0.734, "300 K": 0.775, "400 K": 0.823, "500 K": 0.849, "600 K": 0.864}, "notes_on_the_results": {"cautions": ["In this cell, the Bragg reflections are near or over our limit for a glass, so there may be some crystalline order."]}}, "dielectric_response": {"method": "Perturbation theory in r²SCAN+rVV10 by our DFT code, on a shifted 2×2×2 mesh, with the ions' part from the harmonic modes at Γ. One soft mode can dominate that part in a cell.", "known_error": "These weren't themselves checked against measurements. In 356 oxide cells both constants were a median 2% above those of a method in VASP, whose static constant erred by about 25% against measured oxides. That one was 1.6 to 1.8 times too high for five of nine films with much La or Zr, and only 0.4 to 0.6 of the four highest measured constants, those of Nb₂O₅, SrTa₂O₆, LaLuO₃ and a bismuth borate.", "electronic_dielectric_constant": 4.49, "static_dielectric_constant": 15.4, "mean_born_charges_e": {"In": 3.17, "O": -2.11, "Zn": 2.11}}, "run_times": ["r²SCAN+rVV10 relaxation, perturbation theory with a field and Allen–Feldman sums in our DFT code (100 atoms): 714 s on 16 vCPUs (AMD EPYC)."]}